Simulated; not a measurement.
{"formula": "BiAlO3", "space_group": "R3c", "property": "point defect", "of": {"defect": "Sn on Bi's site"}, "method": {"name": "r²SCAN supercell at one k-point, searched from several starting structures in PBEsol, relaxed in VASP, given its energies by single points in our DFT code, corrected for its size, and set against HSE06's band edges", "program": "VASP 6.6.1 for the supercells' structures, with our DFT code for their energies, our DFT code for the band edges and the permittivity, and pydefect 0.10.1 for the correction", "known_error": "Twenty donors' levels were 0.15 eV from measured ones on average, but the seven deeper than 0.1 eV were 0.4 off and the worst 1.4; formation energies were 0.5 eV off for Schottky and Frenkel pairs, nearly all in halides, and a like calculation of neutral oxygen vacancies was 0.8 eV off. All those tests but the oxygen vacancies' had VASP's energies for the supercells, and not our DFT code's. The cells weren't relaxed again in our DFT code, which would usually change the energies only slightly. A capture's relaxation and emission peak are more sensitive to that."}, "notes": ["Charges from +1 to −1 were calculated, in a supercell of 80 atoms whose images lie 10.7 Å apart. There, at one mean-value k-point, away from Γ, VASP relaxed seven defect structures with PBEsol, and then, with r²SCAN, the best at each charge that the defect held. A relaxation stops, often at its first step in the second functional, once it is predicted to gain under 4 meV more in the first or 8 meV in the second, and that gain is counted. One that runs out of steps may have up to 50 meV left. The size correction (after Kumagai and Oba) uses a static permittivity of 30 to 56 by axis.", "Only the nearest neighbours are listed, so longer bonds may be left out. In such a compound of Bi, HSE06's gap may be too wide as well as too narrow, and the levels' depths err with it. The edges' error also passes into the formation energies of charged states, and of those with a shallow or localised carrier.", "The remaining notes are on the crystal's structure and ground state.", "The measured crystal that matches it was made under high pressure, and may be only metastable at normal pressure.", "A real form can lie above another if it is made at high pressure or temperature. DFT can also misrank two forms, as r²SCAN puts rutile above anatase, and hcp Co above bcc.", "With spin–orbit coupling a gap in r²SCAN is usually too narrow, so it needn't be nearer the real one than the gap without."], "caution": "Some of these results are doubtful; see the notes after them.", "structure": {"cell": {"a": 5.373, "c": 13.358}, "sites": [["Bi", "6a", 0, 0, 0], ["Al", "6a", 0, 0, 0.2241], ["O", "18b", 0.1352, 0.3445, 0.295]], "relaxed_in": "r²SCAN", "starting_structure": "a measured one from the Crystallography Open Database"}, "values": {"host_band_gap_eV": 4.14, "stable_charges": [1, -1], "transition_levels": [{"charges": "+1/-1", "above_valence_band_eV": 2.46, "below_conduction_band_eV": 1.68}], "formation_energy_with_fermi_level_at_valence_band_top_eV": {"+1": -0.49, "0": 2.18, "-1": 4.43}, "formation_energy_with_fermi_level_in_mid_gap_eV": 1.57, "growth_for_these_energies": {"favours_the_defect": "most", "chemical_potentials_from_elements_at_0_K_eV": {"Sn": -1.5, "Bi": 0.0}, "in_equilibrium_with": ["the phases into which the crystal would decompose, in its place", "elemental Bi", "solid Bi₂Al₄O₉ from the Materials Project", "solid Bi₂Sn₂O₇ from OQMD"]}, "capture_of_a_carrier": {"charge_before": -1, "captures": "hole", "zero_phonon_line_eV": 2.25, "relaxation_energy_eV": 1.03, "mean_phonon_energy_meV": 48, "huang_rhys_factor": 21.6, "classical_barrier_to_nonradiative_capture_eV": 0.36, "emission_peak_if_radiative_eV": 1.22, "emission_width_at_300_K_eV": 0.61}}, "ground_state": {"method": "r²SCAN", "program": "our DFT code", "energy_above_hull_meV_per_atom": 53, "magnetic_order": "none"}, "notes_on_the_results": {"notes": ["Aligned by the mean electrostatic potential, HSE06's valence-band top lies 0.67 eV below r²SCAN's, and its conduction-band bottom 0.06 eV above r²SCAN's, whose gap is 3.41 eV with the supercell's settings. These values leave out spin–orbit coupling, which narrows the ground state's gap by 0.43 eV. Unless it is said below, a deep level stays put while those edges move, so its depth changes by that edge's shift.", "The formation energies and levels are from single points in our DFT code with r²SCAN, at the same k-point, on the structures that VASP relaxed: the perfect cell's and the defect's at charges of +1, 0 and −1. The elements' energies are our DFT code's too, as the chemical potentials are. The structures, the spins, the orbitals that decide which states count and the relaxation that follows a capture are VASP's. So are r²SCAN's own gap and band edges above, and the energy by which the perfect crystal traps a carrier, which therefore compares only roughly with the energies here.", "The level (+1/−1) takes more than one electron at once (negative U), and there the charge 0 lies 0.21 eV higher.", "At a charge of −1, it has 6 O at 2.33 to 2.61 Å, where Bi had 6 O at 2.29 to 2.54 Å. At a charge of +1, it has 6 O at 2.16 Å, where Bi had 6 O at 2.29 to 2.54 Å.", "These energies put the crystal 53 meV per atom above its competing phases of other formulas, so it is taken as level with them, which narrows the chemical potentials' range or fixes them.", "At a charge of −1 the defect can capture a hole from the valence-band top, which frees 2.25 eV. The atoms then move, by 2.7 amu^½ Å in mass-weighted distance, and give 1.03 eV to phonons, so the emission peaks at 1.22 eV. Of that relaxation, 0.34 eV is the correction for the cell's size, mostly for the ions' polarisation beyond it. The motion and its forces are only those within the cell. By the forces that set off that motion, the phonons' mean energy is 48 meV, and so the Huang–Rhys factor is 22. That makes the band 0.52 eV wide at half its height in the cold, and 0.61 eV at 300 K. The two states' parabolas cross 0.36 eV up, which is the classical barrier to capture without light. Any error in HSE06's gap passes into these energies. This capture is at the level (0/−1), 2.25 eV above the valence-band top and 1.89 eV below the conduction-band bottom. That isn't among the levels above, since the state at a charge of 0 misses being stable by 0.21 eV where it comes nearest. In that state, with one unpaired electron and 42% of the atoms' spin on one Sn, it has 6 O at 2.19 to 2.43 Å, where Bi had 6 O at 2.29 to 2.54 Å. Stiff modes rule the phonons' mean energy, so the Huang–Rhys factor is a lower bound. The hole is taken from its band's edge, though by this method it first traps itself in this crystal, by 0.39 eV, which would lower the zero-phonon line by as much. In our tests in GaN, this method's emission peaks were 0.15 to 0.9 eV too low.", "O₂ is taken as no richer than at 1000 K and 1 bar, and all else is at 0 K. With the Fermi level less than 0.49 eV above the valence-band top its energy is below zero, so it would form until it had pushed the Fermi level back. No growth is in equilibrium with so unstable a crystal. Its own atoms' chemical potentials are on average 0.05 eV higher than those that are used, and one element's may be several times that, which would shift the formation energies, but not the levels.", "The remaining notes are on the crystal's structure and ground state.", "Another structure of this formula, one built by analogy with a form of BiGaO₃, in space group Pcca, lies 7 meV per atom below the crystal.", "Without spin–orbit coupling, a wide gap in r²SCAN of an oxide of Bi is typically within about 10% of the measured edge of absorption."]}, "run_times": {"this_property": ["Our DFT code, r²SCAN single point, 5 runs: from 6 s (10 atoms, 108 k-points) to 36 s (80 atoms, 1 k-point, spin-polarised) on 4 vCPUs, summing to 1.7 min.", "Our DFT code, HSE06 single point with band energies (10 atoms, 4×4×4 k-mesh, bands at 1 k-point): 13 s on 16 vCPUs (AMD EPYC).", "Our DFT code, r²SCAN single point with band energies (10 atoms, 196 k-points, bands at 4 k-points): 8 s on 4 vCPUs (AMD EPYC).", "Our DFT code, r²SCAN DFPT Γ-point phonons, permittivity and Born charges with their ground state (10 atoms, 108 k-points, further k-points of its own for the field's response): 13 s on 16 vCPUs (AMD EPYC).", "pydefect, finite-size charge corrections, 7 runs: 2 to 3 s each on 4 vCPUs (AMD EPYC), summing to 17 s.", "Its runs, timed or not, include those on the perfect crystal, and any on an element, but not those behind its hull of competing phases."]}}